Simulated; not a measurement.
{"formula": "NbS2", "space_group": "R3m", "property": "a calculation that gave no result", "of": {"calculation": "a search for hops in a learned potential", "settings": {"ion": "S", "by": "interstitial"}}, "method": {"name": "a search for hops in a learned potential, for the crystal as relaxed in r²SCAN+rVV10", "program": "UPET 0.3.1, and the DFT code"}, "notes": ["The remaining notes are on the crystal's structure and ground state.", "r²SCAN+rVV10 can choose the wrong magnetic order, or give one to a crystal that really has none."], "caution": "The crystal's structure or ground state is in some doubt; see the notes after the results.", "structure": {"cell": {"a": 3.34, "c": 18.383}, "sites": [["Nb", "3a", 0, 0, 0], ["S", "3a", 0, 0, 0.2487], ["S", "3a", 0, 0, 0.4183]], "relaxed_in": "r²SCAN+rVV10", "starting_structure": "a calculated one from the Materials Project"}, "ground_state": {"method": "r²SCAN+rVV10", "program": "dft", "energy_above_hull_meV_per_atom": 0, "magnetic_order": "antiferromagnetic"}, "notes_on_the_results": {"notes": ["No barrier is given for interstitial S, since the search in the learned potential failed to reach the saddle of a hop that may decide the barrier. So DFT had no sound path to calculate. The search ran in the learned potential PET-OMat, in a supercell of 48 atoms that repeats every 8.0 Å, with the crystal's lattice held. The interstitial and its saddles were then relaxed again in a cell of 288 atoms (18.2 Å), whose energies are given. The potential has no notion of charge. The interstitial can rest in several forms. Form A is a pair of S atoms 2.02 Å apart that share one S2 site. Form B, which is 0.12 eV higher, is at (0.07, 0.04, 0.86), with 1 Nb at 2.51 Å and 2 S at 2.15 to 2.21 Å. Form C, which is 0.15 eV higher, is a pair of S atoms 2.02 Å apart that share one S1 site. Form D, which is 0.44 eV higher, is at (0.51, 0.01, 0.81), with 1 Nb at 2.74 Å, 1 S at 1.99 Å and 1 more S at 2.39 Å. Energies are counted from the interstitial's lowest form. The interstitial's lowest hops are one from form C to form C, in which the interstitial only turns in place, 2 atoms moving by 1.26 and 0.76 Å, with its saddle at 0.33 eV; one from form B to form C, in which 2 atoms move together, by 1.26 and 1.06 Å, at 0.39 eV; one from form A to form A, of 1.34 Å along a, at 0.39 eV; one from form A to form A, in which 3 atoms move together, by 1.32, 1.11 and 1.10 Å, at 0.61 eV; one from form A to form D, in which 2 atoms move together, by 1.10 and 0.97 Å, at 0.68 eV in the smaller cell. A saddle that is given only for the smaller cell couldn't be followed into the larger. Of 40 candidate hops, 8 were followed to a saddle, and 3 of those proved to be several hops in a row. As the potential relaxes them, without DFT, the hops that it followed to a saddle cross the crystal in the ab plane at 0.39 eV, which is at best an upper limit. That figure doesn't count as a value. Halfway along, and roughly relaxed by the potential in the smaller cell, 2 hops whose saddles weren't reached lie at 0.46 eV and 0.49 eV. The search broke down there, so that is no result. Their bands had their highest images at 0.82 eV and 6.02 eV when given up, which is no result either. Every barrier, place, length and energy here, but the perfect crystal's, comes from structures that the learned potential relaxed and DFT didn't. Fixed settings of the search for hops, unless a run says otherwise: BFGS relaxes the defect's forms to 0.015 eV/Å or for 150 steps, whichever comes first. Each hop is first relaxed halfway along, in up to 5 of the roomiest ways past the atoms in between. Only hops that may bear on a barrier, and a few more, get a band, by one of those ways. Another way gets one only if its middle lies below that band's top, so a lower way can be missed. A band starts with 5 to 9 images between its ends, and has springs of 1 eV/Å² and the improved tangent. FIRE moves it to 0.3 eV/Å or for 25 steps, and then, with its top image climbing and looser limits for the others, to 0.04 eV/Å or for 80 steps. A band that passes a resting place is split there. A top image that hasn't settled is then moved on its own, by BFGS. A hop is given up if its ends relax to other places, if over 0.12 eV/Å is left on its top image, or if an atom jumps over 2.2 Å between images. In a larger cell BFGS relaxes each form and saddle to 0.01 eV/Å or for 110 steps, with a saddle kept from moving along its band. Any band still running 120 minutes into the search is stopped, and so is any relaxation at 180 minutes. Within one search, any second potential only recalculates the energies, with no atom moved, and its figures aren't given here.", "The remaining notes are on the crystal's structure and ground state.", "In its magnetic order, a distortion shifts atoms by up to 0.01 Å, which is averaged out in the structure that is given.", "Calculated moments can open a gap as narrow as this crystal's in one that is really a metal, as r²SCAN's do in TaSe₂, though a real gap may also be wider."]}, "run_times": {"this_calculation": ["The learned potential PET-OMat, relaxations and nudged elastic bands for an interstitial's hops, then single points of the smaller cell in MACE-MPA-0 (49 atoms, at least 8 paths, minima and saddles relaxed again with 289 atoms): 14 min on 16 vCPUs (Intel Xeon)."]}}